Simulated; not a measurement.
{"formula": "FeSi4As4", "space_group": "P1", "property": "elastic stiffness", "method": {"name": "r²SCAN, from the stresses under strains of about 1% with the atoms relaxed, at 0 K", "program": "dft", "known_error": "In our tests of r²SCAN on semiconductors and insulators without moments, the bulk modulus was typically 6% from the measured one (167 crystals), and the shear modulus 4%, mostly too high (57)."}, "notes": ["The constants are the independent ones, in Voigt's notation, with x along a and y in the plane of a and b.", "The first three moduli are a polycrystal's, as Hill's means of Reuss's and Voigt's bounds, and they give the sound speeds and the Debye temperature. The hydrostatic bulk modulus is a single crystal's, in the limit of zero pressure. The minimum conductivity is Cahill's estimate of what vibrations alone would carry in the same solid fully disordered, at high temperature, and isn't the crystal's.", "An elastically stable crystal can still have unstable vibrations.", "The remaining notes are on the crystal's structure and ground state.", "r²SCAN puts the magnetic metals Cr, Fe and Co too low in energy beside many of their compounds, so one that has been made can seem unstable, most of all where that element is among its competing phases.", "The gap in r²SCAN is typically 20 to 30% too narrow, by our tests."], "values": {"bulk_modulus_GPa": 99.5, "shear_modulus_GPa": 81.2, "young_modulus_GPa": 191, "poisson_ratio": 0.18, "elastically_stable": true, "elastic_constants_GPa": {"C11": 186, "C12": 49.9, "C13": 65.7, "C22": 208, "C23": 36.2, "C33": 198, "C44": 78.7, "C55": 99.4, "C66": 95.6, "C14": -5.4, "C15": 2.7, "C16": 4.7, "C24": 26.4, "C25": -9.9, "C26": -5.2, "C34": -12.2, "C35": 7.5, "C36": 1.4, "C45": 9.4, "C46": -6.6, "C56": 0.8}, "density_g_per_cm3": 4.81, "hydrostatic_bulk_modulus_GPa": 99.4, "bulk_modulus_bounds_GPa": [99.4, 99.5], "shear_modulus_bounds_GPa": [78.3, 84.1], "universal_anisotropy_index": 0.37, "bulk_over_shear_modulus": 1.22, "young_moduli_along_x_y_z_GPa": [156, 180, 170], "linear_compressibilities_along_x_y_z_per_TPa": [3.27, 3.51, 3.29], "longitudinal_sound_speed_km_per_s": 6.57, "transverse_sound_speed_km_per_s": 4.11, "mean_sound_speed_km_per_s": 4.53, "debye_temperature_K": 515, "minimum_lattice_thermal_conductivity_W_per_m_K": 1.2}, "structure": {"cell": {"a": 5.073, "b": 5.781, "c": 6.3, "alpha": 85.16, "beta": 68.42, "gamma": 70.17}, "sites": [["Fe", "1a", 0, 0, 0], ["Si", "1a", 0.2402, 0.3536, 0.4351], ["Si", "1a", 0.3345, 0.6206, 0.8926], ["Si", "1a", 0.6936, 0.7943, 0.2132], ["Si", "1a", 0.8551, 0.98, 0.7082], ["As", "1a", 0.1617, 0.0223, 0.3142], ["As", "1a", 0.3335, 0.2321, 0.7744], ["As", "1a", 0.6372, 0.4163, 0.1194], ["As", "1a", 0.7621, 0.6573, 0.5694]], "relaxed_in": "r²SCAN", "starting_structure": "a calculated one from the Alexandria database"}, "ground_state": {"method": "r²SCAN", "program": "dft", "energy_above_hull_meV_per_atom": 82, "magnetic_order": "none"}, "run_times": {"this_property": ["r²SCAN relaxation in a fixed cell for the elastic constants, 12 runs (9 atoms, 140 k-points, 4 steps): 14 to 37 s each on 16 vCPUs, summing to 4.4 min."]}}